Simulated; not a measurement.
{"formula": "Mn2CoSi", "space_group": "F-43m", "property": "relaxed structure and formation energy", "method": {"name": "r²SCAN", "program": "dft", "known_error": "On magnetic metals in our tests, it missed measured formation enthalpies by 0.08 eV per atom and volumes by 2% on average. Its competing phases and elements may have used one too. Put on one zero, their energies agreed within 0.13 meV per atom in nine of ten, but about one magnetic run in fifty ended in another state."}, "notes": ["A learned potential took the relaxation's first steps, and DFT finished it. No distortion of lower symmetry was looked for, except any that an order of spins or orbitals brings, so the crystal may be unstable against one.", "The hull is built from a list of measured and predicted phases of these elements, in the same method. Most of those were relaxed by a learned potential and then loosely by DFT, which in a few left the potential's cell as it was.", "In our tests the cohesive energies of 22 transition metals missed by 0.4 eV per atom on average, and a compound carries its elements' errors in proportion.", "The states at the Fermi level are averaged over about 0.1 eV.", "A label such as Mn1 counts that element's sites, in the structure's order.", "The formation energy is relative to antiferromagnetic δ-Mn (lower in r²SCAN than its usual form), ferromagnetic fcc Co (lower in r²SCAN than its usual form) and diamond Si.", "Our list of phases has no other structure of this formula, so none was compared.", "The relaxed crystal is itself among the listed phases, one from the Materials Project.", "r²SCAN puts the magnetic metals Cr, Fe and Co too low in energy beside many of their compounds, so one that has been made can seem unstable, most of all where that element is among its competing phases. In our tests, the formation energies of CoSb, Co₂P, Zr₂Co, HfCo₂, FeGe, FeSi and Cr₃Si lay about 0.1 to 0.2 eV per atom above measured ones, but those of Pt's alloys with Cr or Fe (CrPt₃, FePt, FePt₃ and Fe₃Pt) lay about as far below.", "r²SCAN can give a metal moments that are too large, or that the real one lacks, and can choose the wrong order.", "r²SCAN's large moments on Mn made several metals' volumes over 5% too large in our tests."], "structure": {"cell": {"a": 5.637}, "sites": [["Mn", "4a", 0, 0, 0], ["Mn", "4c", 0.25, 0.25, 0.25], ["Co", "4b", 0.5, 0.5, 0.5], ["Si", "4d", 0.75, 0.75, 0.75]], "relaxed_in": "r²SCAN", "before_relaxation": {"source": "a calculated one from the Materials Project", "space_group": "F-43m", "cell": {"a": 5.64}, "sites": [["Mn", "4a", 0, 0, 0], ["Mn", "4c", 0.25, 0.25, 0.25], ["Co", "4b", 0.5, 0.5, 0.5], ["Si", "4d", 0.75, 0.75, 0.75]]}}, "values": {"formation_energy_eV_per_atom": -0.316, "energy_above_hull_meV_per_atom": 71, "cohesive_energy_eV_per_atom": 4.28, "band_gap_eV": 0.0, "states_at_fermi_level_per_eV_per_atom": 0.46, "unenhanced_sommerfeld_coefficient_mJ_per_K2_per_mol_of_atoms": 1.08, "density_g_per_cm3": 7.3, "volume_Å3_per_atom": 11.2, "magnetic_order": "ferrimagnetic", "kind_of_order_is_decided_in_this_method": true, "net_moment_μB_per_formula_unit": 3.0, "dimensions_of_bonding": 3, "is_polar": false, "nearest_neighbours_Å": {"Mn–Co": 2.44, "Mn–Mn": 2.44, "Mn–Si": 2.44}, "neighbours": {"Mn1": "4 Mn at 2.44 Å, 4 Si at 2.44 Å and 6 Co at 2.82 Å", "Mn2": "4 Co at 2.44 Å, 4 Mn at 2.44 Å and 6 Si at 2.82 Å", "Co": "10 Mn (4 at 2.44 and 6 at 2.82 Å) and 4 Si at 2.44 Å", "Si": "10 Mn (4 at 2.44 and 6 at 2.82 Å) and 4 Co at 2.44 Å"}, "shortest_distances_of_other_pairs_Å": {"Co–Co": 3.99, "Si–Si": 3.99}, "lowest_mixture_of_other_formulas": [{"formula": "Mn3Si", "space_group": "I4/mmm", "share_of_atoms": 0.5, "formation_energy_eV_per_atom": -0.283, "structure_is_from": "our own calculations"}, {"formula": "Co2MnSi", "space_group": "Fm-3m", "share_of_atoms": 0.5, "formation_energy_eV_per_atom": -0.49, "structure_is_from": "the Materials Project"}], "energy_above_that_mixture_meV_per_atom": 71}, "run_times": {"relaxation_and_ground_state": ["The learned potential PET-OMat, first guess at the structure, which DFT may not use (4 atoms): 10 s on 4 vCPUs (AMD EPYC).", "r²SCAN single point, 8 runs (spin-polarised): from 7 s (4 atoms, 1,024 k-points, light settings) to 21 min (8 atoms, 512 k-points, light settings) on 4 vCPUs, summing to 29 min.", "r²SCAN relaxation, 3 runs (spin-polarised): from 10 s (4 atoms, 9×9×9 k-mesh, 8 steps) to 27 s (8 atoms, 500 k-points, 8 steps) on 4 vCPUs, summing to 48 s.", "r²SCAN relaxation, 4 runs (spin-polarised): from 8 s to 18 s (both of those: 4 atoms, 17×17×17 k-mesh, 4 steps) on 16 vCPUs (AMD EPYC), summing to 55 s.", "r²SCAN single point, 8 runs (spin-polarised, light settings): from 4 s (4 atoms, 1,024 k-points) to 15 s (8 atoms, 512 k-points) on 4 vCPUs, summing to 78 s.", "r²SCAN single point with band energies, 2 runs (4 atoms, 17×17×17 k-mesh, spin-polarised): 11 s (bands at 11 k-points) and 24 s (bands at 177 k-points) on 4 vCPUs.", "Together these used 2.4 vCPU-hours."]}}